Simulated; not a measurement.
{"formula": "FeHCl4", "space_group": "P2_1/m", "property": "magnetic ordering temperature, exchange couplings and magnons", "method": {"name": "r²SCAN+U+rVV10 (U = 2.5 eV on Fe) fit to collinear orders' energies, with a classical Monte Carlo", "program": "The DFT code and UppASD 6.0.2", "known_error": "On oxides and fluorides with a U it was mostly too low, and came within a quarter of the measured ordering temperature for 7 of 9 in our first test but only 1 of 11 in a second, where it gave 0.1 to 2 times the measured one, and it was far too high for a ferromagnetic iodide."}, "notes": ["The couplings are from the energies of collinear orders, with the relaxed crystal held. 11 runs were made, in cells of up to 24 atoms. The k-meshes have 16 to 45 points.", "The Curie–Weiss temperature is much rougher than an ordering temperature, and can have the wrong sign where couplings compete.", "A coupling's neighbours are the number of such pairs that an atom of its first site has, on average.", "With the same couplings, quantum spins S would have mean-field and Curie–Weiss temperatures (S + 1)/S times as large as these classical ones.", "With a U the couplings and magnons may still be too strong. Classical spins order too low, which can hide that in the temperature.", "The remaining notes are on the crystal's structure and ground state.", "In our tests on five chlorides and bromides, the gap in r²SCAN with a U was up to 1.5 eV too narrow.", "r²SCAN+U+rVV10 can choose the wrong magnetic order, or give one to a crystal that really has none."], "caution": "Some of these results are doubtful; see the notes after them.", "values": {"neel_temperature_K": 59, "mean_field_temperature_K": 204, "curie_weiss_temperature_K": -207, "model_keeps_the_order": true, "magnon_bandwidth_meV": 21, "fastest_magnon_speed_km_per_s": 11, "mean_spins_with_what_they_induce_μB": {"Fe": 5.0}, "chief_couplings": [{"pair": "Fe–Fe", "distance_Å": 3.7, "neighbours": 2, "spins": "opposed", "J_meV": -23.1}, {"pair": "Fe–Fe", "distance_Å": 4.88, "neighbours": 2, "spins": "parallel", "J_meV": -0.22}, {"pair": "Fe–Fe", "distance_Å": 6.12, "neighbours": 2, "spins": "opposed", "J_meV": -3.5}]}, "structure": {"cell": {"a": 3.697, "b": 9.493, "c": 8.747, "beta": 100.32}, "sites": [["Fe", "2e", -0.0268, 0.25, 0.4329], ["H", "2e", 0.0151, 0.25, 1.043], ["Cl", "2e", 0.2564, 0.25, 0.9536], ["Cl", "2e", 0.5411, 0.25, 0.5927], ["Cl", "4f", -0.0843, 0.064, 0.2911]], "relaxed_in": "r²SCAN+U+rVV10 (U = 2.5 eV on Fe)", "starting_structure": "a calculated one from the Alexandria database"}, "ground_state": {"method": "r²SCAN+U+rVV10", "program": "dft", "energy_above_hull_meV_per_atom": 83, "magnetic_order": "antiferromagnetic"}, "notes_on_the_results": {"notes": ["They are fitted to E = −Σ J e·e over pairs of unit vectors, so a positive J favours parallel spins. There are 4 couplings, out to 8.7 Å, which take in those of longer bonds. Of the couplings, 1 is too small to tell from none, and taken as none. The fit has no separate term for 2 bonds within that reach, the shortest at 6.13 Å, so their couplings are either missing or taken in by others. The model lacks a coupling between spins two steps apart along a row of neighbours, at 7.4 Å, which no order in a merely doubled cell can show. The fit misses the energies by 0.04 meV per spin, where those energies span 53 meV per spin.", "All of one atom's couplings add up to: Fe +52.7 meV. In such a sum each counts as positive where it favours this order. In the model, parallel spins lie 53 meV per spin above this order, with the structure held.", "In the model this order is stable against every small turn, so no spiral, canting or other order lies lower. But the coupling that the model lacks, two steps along a row, can turn such an order into a spiral, and usually lowers the ordering temperature. So a spiral isn't ruled out for the crystal.", "In one direction its order has next to no stiffness, since its layers or chains are hardly coupled or since couplings cancel, and a lone layer or chain of such spins never quite orders. So the Monte Carlo's figure is only an estimate: the temperature at which the order spreads across the finite sample that was simulated, or across one of its layers. Whether and where the real crystal orders would depend on its anisotropy and on quantum fluctuations, which are left out.", "The magnons are from linear spin-wave theory without anisotropy. The long waves' speed in the slowest direction couldn't be settled.", "The remaining notes are on the crystal's structure and ground state.", "The crystal's relaxation moved far from the starting structure."]}, "run_times": {"this_property": ["r²SCAN+U+rVV10 single point, 9 runs (24 atoms, spin-polarised): from 5 s (16 k-points) to 19 s (20 k-points) on 16 vCPUs, summing to 95 s.", "r²SCAN+U+rVV10 single point, 2 runs (12 atoms, 45 k-points, spin-polarised): 24 to 36 s each on 4 vCPUs (Intel Xeon).", "UppASD, classical Heisenberg Monte Carlo temperature scan with the model's ground state and spin waves (4 spins and 12 couplings per cell, supercells of some thousands of spins): 29 s on 16 vCPUs (Intel Xeon).", "Together these used 37 vCPU-minutes."]}}